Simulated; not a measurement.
{"formula": "LaMn2O5", "space_group": "Pbam", "property": "dielectric response", "method": {"name": "r²SCAN+U (U = 1.7 eV on Mn) finite displacements for the vibrations and the Born charges, by forces and Berry phases, and HSE06 perturbation theory for the electronic permittivity, at 0 K, in its magnetic order and averaged over that order's domains", "program": "dft", "known_error": "In our tests of this method on magnetic insulators in which HSE06 gave a value, most of them with a U, the electronic permittivity was typically 5% from the measured one (12 crystals, whose mean errors reached 10%), and the static one typically 7% (15, many measured at room temperature, whose mean errors reached 21%)."}, "notes": ["Perturbation theory here doesn't take r²SCAN with spin, so the electronic permittivity is HSE06's, on the same structure.", "The indices and the reflectance, at normal incidence, hold well below the gap and above the vibrations, and the polarisability is by Clausius and Mossotti's relation. A single permittivity is a mean over directions, and the single index and the reflectance follow from the mean electronic permittivity. The principal indices are listed lowest first, and the birefringence is their spread.", "Tensors have x along a and y in the plane of a and b, and a Born tensor is that of the atom at its site's listed position, with a row for each direction of the field. An element's sites are numbered in the structure's order.", "The listed frequencies are harmonic, at Γ and transverse, with each degenerate set given once. Stability away from Γ wasn't calculated.", "The remaining notes are on the crystal's structure and ground state.", "In our tests on oxides, the gap in r²SCAN with a U missed measured ones by 0.5 eV on average, and was about as often too wide as too narrow.", "r²SCAN+U can choose the wrong magnetic order, or give one to a crystal that really has none."], "values": {"static_permittivity": 14.7, "electronic_permittivity": 5.24, "ionic_permittivity": 9.44, "refractive_index": 2.29, "principal_refractive_indices": [2.09, 2.378, 2.389], "birefringence": 0.299, "reflectance_below_the_gap": 0.154, "electronic_polarisability_Å3_per_formula_unit": 13.5, "static_permittivity_tensor": [[12.7, 0, 0], [0, 14.6, 0], [0, 0, 16.8]], "electronic_permittivity_tensor": [[4.37, 0, 0], [0, 5.65, 0], [0, 0, 5.71]], "born_charges_e": [{"site": "La", "mean": 4.37, "tensor": [[4.66, 0.75, 0], [0.36, 4.27, 0], [0, 0, 4.18]]}, {"site": "Mn1", "mean": 3.97, "tensor": [[2.23, -0.47, 0], [-0.66, 4.09, 0], [0, 0, 5.59]]}, {"site": "Mn2", "mean": 3.18, "tensor": [[2.25, 0.18, 0], [0.5, 4.28, 0], [0, 0, 3.01]]}, {"site": "O1", "mean": -2.43, "tensor": [[-1.64, -0.07, 0], [-0.26, -3.04, 0], [0, 0, -2.61]]}, {"site": "O2", "mean": -2.55, "tensor": [[-1.9, -0.12, 0], [0.03, -2.34, 0], [0, 0, -3.41]]}, {"site": "O3", "mean": -2.01, "tensor": [[-2.05, -0.6, 0], [-0.63, -1.12, 0], [0, 0, -2.85]]}, {"site": "O4", "mean": -2.26, "tensor": [[-1.77, 0.3, 0.09], [0.37, -3.07, 0.66], [0.21, 0.45, -1.95]]}], "infrared_active_frequencies_cm-1": [103, 105, 145, 152, 165, 167, 169, 205, 221, 223, 241, 257, 311, 317, 318, 352, 357, 388, 395, 410, 425, 449, 450, 454, 466, 477, 491, 510, 530, 543, 580, 606, 609, 612, 645, 664], "permittivity_that_each_adds": [0.0, 0.27, 0.69, 0.37, 0.35, 0.28, 0.17, 0.01, 0.24, 0.66, 0.07, 0.48, 0.0, 0.09, 0.05, 0.43, 0.0, 0.13, 1.83, 0.02, 0.15, 0.03, 0.09, 1.92, 0.01, 0.03, 0.1, 0.31, 0.12, 0.11, 0.22, 0.02, 0.13, 0.04, 0.0, 0.01], "other_optical_frequencies_cm-1": [99, 100, 107, 117, 131, 145, 162, 188, 201, 204, 207, 221, 230, 231, 234, 248, 249, 267, 278, 291, 297, 300, 326, 335, 337, 342, 363, 384, 394, 415, 417, 421, 422, 428, 437, 443, 449, 473, 474, 487, 491, 502, 502, 506, 521, 531, 540, 541, 545, 549, 578, 591, 610, 613, 628, 657, 666], "highest_polar_longitudinal_frequency_cm-1": 706}, "structure": {"cell": {"a": 7.695, "b": 8.715, "c": 5.744}, "sites": [["La", "4g", 0.1462, 0.3268, 0], ["Mn", "4e", 0, 0, 0.2594], ["Mn", "4h", 0.0886, 0.6485, 0.5], ["O", "4f", 0, 0.5, 0.281], ["O", "4g", 0.1524, 0.0499, 0], ["O", "4h", 0.1507, 0.061, 0.5], ["O", "8i", 0.0942, 0.7946, 0.2524]], "relaxed_in": "r²SCAN+U (U = 1.7 eV on Mn)", "starting_structure": "a calculated one from the Materials Project"}, "ground_state": {"method": "r²SCAN+U", "program": "dft", "energy_above_hull_meV_per_atom": 0, "magnetic_order": "antiferromagnetic"}, "notes_on_the_results": {"notes": ["Of the 9.44 that the ions add to the mean permittivity, 1.92 comes from the vibration at 454 cm⁻¹ (kinetic energy 74% O and 25% Mn) and 1.83 from that at 395 cm⁻¹ (75% O and 25% Mn). The lowest vibration that adds 0.1 or more is at 105 cm⁻¹ (48% La, 32% Mn and 21% O), and adds 0.27. The polar vibrations' mean frequency, weighted by what each adds and taken over inverse squares, is 242 cm⁻¹.", "The lowest optical vibration's kinetic energy is 87% La, and the highest one's 89% O and 10% Mn.", "The structure's symmetry forbids piezoelectricity.", "For comparison, the crystal was relaxed again and calculated wholly in PBEsol, with a U of 3.9 eV on Mn. Its volume there is 1.0% smaller. Its gap on the k-mesh is then 1.58 eV. That gives a mean electronic permittivity of 6.25 and a static one of 15.2, with the lowest vibration at 98 cm⁻¹. That relaxation, and any run in PBEsol with phonons or Berry phases, count in this record's times, but not in its values."]}, "run_times": {"this_property": ["r²SCAN+U finite-difference Γ-point phonons with their ground state (64 atoms, 24 k-points, spin-polarised): 46 min on 16 vCPUs (AMD EPYC).", "r²SCAN+U single point with Berry-phase polarisation, 57 runs (64 atoms, 40 k-points, spin-polarised): 58 s to 2.8 min each on 16 vCPUs (AMD EPYC), summing to 2.0 h.", "HSE06 single point (64 atoms, 9 k-points, spin-polarised): 28 min on 16 vCPUs (AMD EPYC).", "HSE06 DFPT permittivity and Born charges with their ground state (64 atoms, 9 k-points, further k-points of its own for the field's response, spin-polarised): 15 min on 32 vCPUs (AMD EPYC).", "PBEsol+U single point, 3 runs (64 atoms, spin-polarised): from 30 s (12 k-points) to 82 s (60 k-points) on 16 vCPUs (AMD EPYC), summing to 2.4 min.", "PBEsol+U search for the lowest filling of the orbitals (64 atoms, 6 k-points, spin-polarised, light settings): 1.7 min on 4 vCPUs (AMD EPYC).", "PBEsol+U relaxation (64 atoms, 12 k-points, spin-polarised, 6 steps): 47 s on 16 vCPUs (AMD EPYC).", "PBEsol+U single point with band energies, 2 runs (64 atoms, 60 k-points, spin-polarised): 2.8 min (bands at 33 k-points) and 3.8 min (bands at 20 k-points) on 16 vCPUs (AMD EPYC).", "PBEsol+U DFPT Γ-point phonons, permittivity and Born charges with their ground state (64 atoms, 24 k-points, further k-points of its own for the field's response, spin-polarised): 20 min on 16 vCPUs (AMD EPYC).", "Together these used 68 vCPU-hours."]}}